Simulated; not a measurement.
{"formula": "PdCuAuIn", "space_group": "F-43m", "property": "optical response and colour of a metal", "method": {"name": "r²SCAN", "program": "dft", "known_error": "In our tests on 21 metals, its reflectance near 633 nm missed the measured one by 4 percentage points in the median, but by 19 to 28 in copper, TiN and AuAl₂, and in an earlier test by 38 in VN."}, "notes": ["The spectrum is that of independent particles, without local fields or spin–orbit coupling. The free electrons' damping isn't calculated, but taken as 0.1 eV. The transitions between bands are smeared by 0.1 eV, and their lifetimes, which would smooth peaks and dips, are left out.", "A reflectance is a flat surface's at normal incidence, and the colour is that of its mirror reflection in daylight. They and ε are means over polarisations. The film is free-standing and has that mean ε, and the sunlight is AM1.5G. The sphere is far smaller than the wavelength, and a value for a range is a mean over photon energy. The dip is the lowest clear local minimum from 390 to 750 nm, and its place is only rough.", "r²SCAN puts the filled d bands of Cu and Au too high, so any transitions from them begin too low, in a true metal by some tenths of an eV.", "The lowest plasmon is taken as the first energy at which ε₁ rises through zero with an ε₂ under 2, or under 5 if that zero is sharp. The strongest peak of energy loss can lie far higher. Over 8 eV ε₁ often grazes zero, so the plasmon can be many eV wide, and another zero could have counted. Its energy hasn't been tested against measurement."], "structure": {"cell": {"a": 6.359}, "sites": [["Pd", "4a", 0, 0, 0], ["Cu", "4b", 0.5, 0.5, 0.5], ["Au", "4c", 0.25, 0.25, 0.25], ["In", "4d", 0.75, 0.75, 0.75]], "relaxed_in": "r²SCAN", "starting_structure": "a calculated one from the Open Quantum Materials Database"}, "values": {"unscreened_plasma_energy_of_free_electrons_eV": 8.57, "lowest_plasmon_eV": 11.29, "interband_onset_eV": null, "reflectance_percent": {"450 nm": 36, "550 nm": 52, "633 nm": 85, "650 nm": 90}, "permittivity_at_633_nm": {"ε1": -8.3, "ε2": 2.2}, "dip_in_reflectance": {"wavelength_nm": 440, "reflectance_percent": 36}, "interband_ε2": {"0.5 eV": 15, "0.75 eV": 3.7, "1 eV": 1.6, "1.25 eV": 0.89, "1.5 eV": 0.55, "2 eV": 1.8, "3 eV": 8.3, "5 eV": 5.6}, "plasmonic_quality_−ε1/ε2_at_633_nm": 3.7, "colour_CIELAB": {"L*": 80, "a*": 12, "b*": 20, "C*": 23}, "sunlight_absorbed_by_an_opaque_piece_percent": 22, "daylight_through_a_10_nm_film_percent": 56, "absorption_of_a_small_sphere_in_water_um2_per_um3": {"400 to 700 nm": 33, "700 to 1350 nm": 0.77}, "mean_interband_ε2_from_800_to_2500_nm": 3.0}, "ground_state": {"method": "r²SCAN", "program": "dft", "energy_above_hull_meV_per_atom": 73, "magnetic_order": "none"}, "notes_on_the_results": {"notes": ["The mean ε₁ first rises through zero at 2.77 eV, but with an ε₂ of 6.8 that is too damped to count as a plasmon. The lowest zero that is sharp, or has little loss, is the plasmon at 11.29 eV.", "Up to 8 eV, the mean ε₂ of the transitions between bands has local peaks of 8.9 at 3.2 eV and 7.1 at 5.6 eV. It is already over 1 at 0.3 eV, the lowest energy that is looked at, so no onset is given. But it falls under 1 higher up. Counting only energies below 5 eV, it stays there longest from 1.20 eV, and that stretch ends at 1.93 eV. A clear window, in which it stays under 1 just above the plasmon, is looked for only where the plasmon lies under 5 eV.", "Between 0.5 and 5 eV, a small sphere of it in water absorbs with its most prominent peak at 2.09 eV, where its cross-section for each volume is 49 μm² per μm³ and ε is −5.1 + 4.0i. The sphere's plasmon needs ε₁ near −3.5 and a small ε₂."]}, "run_times": {"this_property": ["r²SCAN single point with independent-particle optics (4 atoms, 1,024 k-points, 61 bands, k·p interpolation between the k-points): 41 s on 4 vCPUs (Intel Xeon)."]}}